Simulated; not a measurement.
{"formula": "Ca6RhPt", "space_group": "Amm2", "property": "plasma frequency and Fermi velocity", "method": {"name": "r²SCAN+rVV10", "program": "The DFT code and BoltzTraP2 26.3.1", "known_error": "In our tests on 28 metals, its plasma frequencies missed the measured ones by 13% in the median and were mostly too high, most of all in the magnets Fe and FeSn, at 1.7 and 2.6 times the measured."}, "notes": ["BoltzTraP2 interpolated the bands from 1045 irreducible k-points. The sums over the Fermi surface are at 300 K, without spin–orbit coupling. The plasma frequency is Drude's, unscreened. All electrons are taken to have one mean free path λ, which isn't calculated. Correlations that make electrons heavier are left out."], "structure": {"cell": {"a": 9.374, "b": 4.061, "c": 12.547}, "sites": [["Ca", "2a", 0, 0, 0], ["Ca", "2b", 0.5, 0, 0.1616], ["Ca", "4c", 0.1796, 0, 0.7326], ["Ca", "4c", 0.3149, 0, 0.432], ["Rh", "2a", 0, 0, 0.3384], ["Pt", "2b", 0.5, 0, 0.8271]], "relaxed_in": "r²SCAN+rVV10", "starting_structure": "a calculated one from the Open Quantum Materials Database"}, "values": {"plasma_frequency_eV": 2.75, "rms_fermi_velocity_1e5_m_per_s": 3.95, "resistivity_times_mean_free_path_1e-16_ohm_m2": 26.9, "lowest_plasma_frequency_eV": 2.42, "highest_plasma_frequency_eV": 2.96, "resistivity_times_mean_free_path_along_best_axis_1e-16_ohm_m2": 23.6, "resistivity_times_mean_free_path_along_worst_axis_1e-16_ohm_m2": 33.7}, "ground_state": {"method": "r²SCAN+rVV10", "program": "dft", "energy_above_hull_meV_per_atom": 13, "magnetic_order": "none"}, "notes_on_the_results": {"notes": ["The plasma frequency is 2.96 eV along c, 2.82 along b and 2.42 along a, with a root mean square of 2.75. On their own k-mesh, these sums have 0.55 states per eV and atom at the Fermi level.", "The resistivity times λ is 23.6 × 10⁻¹⁶ Ω m² along c, 25.3 along b and 33.7 along a, with a harmonic mean of 26.9."]}, "run_times": {"this_property": ["r²SCAN+rVV10 single point with band energies, 7 runs (8 atoms, 240 k-points): from 12 s (bands at 68 k-points) to 26 s (bands at 1,045 k-points) on 16 vCPUs (AMD EPYC), summing to 2.1 min.", "BoltzTraP2, band interpolation and Boltzmann transport, 4 runs (8 atoms, 6 bands): from 4 s (68 irreducible k-points) to 9 s (1,045 irreducible k-points) on 4 vCPUs (AMD EPYC), summing to 24 s.", "Together these used 36 vCPU-minutes."]}}